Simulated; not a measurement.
{"film": "densified amorphous SiO₂", "guest": "Cs", "charge": "+1", "method": "Plane-wave PAW DFT in our DFT code, at Γ, in fixed periodic cells with one added atom of the guest. Many starts were proposed by a learned potential, and r²SCAN found every structure here, with a cutoff of 330 eV, coarse grids and a held total spin. Energies are single points at those structures, with a free spin and the program's search for lower electronic states, in r²SCAN, r²SCAN+rVV10 and PBEsol at 570 eV, and in HSE06 and DD-PBE0 at 510 eV. (The cutoffs are smooth, and the program's warnings quote their upper ends, 10% higher.) Another method may prefer another site, spin or path than r²SCAN's. DD-PBE0 is PBE0 with 1/ε∞ of exact exchange, here 0.43. A full shell with a wide gap was tested for a magnetic state only in r²SCAN. There is no spin–orbit coupling, and no thermal or zero-point term. A cell's highest filled and lowest empty Kohn–Sham levels are given where they lie at the guest, shifted for its images, which can put them outside the gap.", "cells": "The film is modelled by 5 periodic cells, with no surface, which were chosen from 12 for a low energy and a wide gap. Each was built from chosen groups, with no dangling bond, by Wooten, Winer and Weaire's bond switching on our own rough springs, at a chosen 2.7 g/cm³, so its chemistry is assumed, and a deposited film has more defects. The learned potential PET-MAD-S 1.6 then relaxed each, with or without a brief anneal, and kept whichever of 40 or more local disturbances lowered it, and r²SCAN+rVV10 relaxed it to zero stress. This record uses 2 of them.", "check_against_measurements": "This film and charge haven't been checked. In the method's main check, which it missed, singly charged ions' barriers in SiO₂ and As₂Se₃ were about a quarter too low. Six looser comparisons were from 56% too low to 31% too high, and four disputed or doubtful measurements were missed by factors of 2 to 9.", "known_errors": "Cells' barriers scatter by a median 21% of their mean. A missed chain leaves a barrier too high, and a missed site too low. Searched twice as hard from another seed, 11 barriers under 2.8 eV moved by a mean of 7% (37% at worst). Higher ones are usually too high: 11 moved by a mean of 12% (39% at worst), mostly downwards. The RPA, at r²SCAN's structures, differed from 113 full shells' barriers by a mean of 4%, and VASP's r²SCAN from 14 barriers by 1%. In cells four times as large, 9 barriers at charge +1 moved by a mean of 1.4%, and 3 other saddles weren't found again. Real films have rarer and deeper traps, and other defects, than a few small cells do.", "film_alone": {"atoms_in_a_cell": {"Si": 40, "O": 80}, "density_g_per_cm3": 2.57, "r²SCAN_permittivity_at_Γ_as_a_median_of_three_cells": {"static": 4.32, "optical": 2.33}, "gap_at_Γ_eV": {"r²SCAN": 6.37, "r²SCAN+rVV10": 6.26, "PBEsol": 5.62, "HSE06": 7.54, "DD-PBE0": 10.23}}, "definitions": "A cell's barrier is the highest top on the lowest chain of hops found that takes the guest from its lowest site to a site at least 10 Å away, and counts from the lowest site. The search, in r²SCAN, pulled the guest from the low sites in many directions, ran elastic bands between some of them, converged the saddles that mattered, and relaxed to both sides of each. The other methods were run only at the first site and r²SCAN's one or two highest tops, so they can miss their own highest. It's that atom's own barrier, with no field and no other defect. The charge is the whole cell's, and the barrier has no correction for its images. The film's strain energy is that of its atoms as they stand, with the guest taken away, over the untouched film. Its lasting change compares the last site with the first, each emptied and relaxed. Two of the film's atoms count as bonded up to 0.33 Å over their covalent radii's sum, unless both are Si, Ge, B or P and they share two or more N, O or C neighbours. A bond is listed as broken or made only if their distance also changes by over 0.5 Å, and a metal's contacts with metals, Si or Ge aren't listed.", "this_charge's_mean_energy_over_the_stablest_at_mid-gap_eV": {"r²SCAN": 0.0, "HSE06": 0.0}, "mean_barrier_eV": {"r²SCAN+rVV10": 3.69, "PBEsol": 3.26, "HSE06": 3.68, "DD-PBE0": 3.73}, "methods_spread_percent_of_r²SCAN's": 13, "methods_agree_on_the_cells'_order": true, "rates": {"about": "log₁₀ of the rate a second of such a move, from each method's mean barrier, with an assumed prefactor of 10¹³ a second, no field, and the film and the charge unchanged. An error of 0.2 eV is 1.5 powers of ten at 400 °C.", "100 °C": {"r²SCAN": -37.2, "r²SCAN+rVV10": -36.8, "PBEsol": -31.0, "HSE06": -36.7, "DD-PBE0": -37.4, "r²SCAN's_slowest_and_fastest_cells": [-44.5, -29.9]}, "400 °C": {"r²SCAN": -14.9, "r²SCAN+rVV10": -14.6, "PBEsol": -11.4, "HSE06": -14.6, "DD-PBE0": -14.9, "r²SCAN's_slowest_and_fastest_cells": [-18.9, -10.8]}}, "by_cell": {"cell 1": {"search": "8 paths that a learned potential proposed, 246 pulls and 8 bands met 19 sites and 19 converged saddles, in 8,157 force calls, of which the last 4,746 gained little or nothing.", "barrier_eV": {"r²SCAN+rVV10": 4.23, "PBEsol": 3.75, "HSE06": 4.23, "DD-PBE0": 4.33}, "r²SCAN": {"lowest_site": {"film's_bonds_changed": "none", "neighbours_Å": "O 2.81, O 2.88, O 2.91, O 2.96, O 2.99, O 3.05, O 3.29, O 3.31, O 3.44", "guest's_Bader_charge_e": 0.9, "cell's_moment_μB": 0, "film's_strain_energy_eV": 0.54, "atoms_within_3.6_Å_of_the_guest_xyz": "O -2.55 -0.75 0.92; O 1.94 1.50 -1.51; O 2.41 -1.62 0.07; O 0.87 -1.82 2.16; O -1.85 -1.86 -1.44; O 1.52 2.52 0.80; O -1.83 1.25 2.44; O -0.47 1.56 -2.87; Si -3.05 -1.23 -0.57; Si 0.80 2.40 -2.30; O 1.70 -1.68 -2.47; Si 2.70 2.20 -0.25; O 0.12 3.34 -1.15; Si 2.07 -2.57 1.34"}, "highest_top": {"distance_from_the_lowest_site_Å": 5.8, "film's_bonds_changed_since_then": "none", "neighbours_Å": "O 2.51, O 2.59, O 2.61, O 2.78, O 2.81, O 2.94, O 3.18, O 3.41", "guest's_Bader_charge_e": 0.85, "cell's_moment_μB": 0, "film's_strain_energy_eV": 2.6, "atoms_within_3.6_Å_of_the_guest_xyz": "O 2.23 -0.40 -1.08; O -2.34 -0.89 -0.68; O -0.18 2.24 1.32; O -2.11 0.40 1.77; O -0.24 -2.63 -0.97; O 2.09 2.07 -0.02; Si 2.49 1.18 -1.32; Si -1.15 1.57 2.44; O 1.79 -2.58 0.51; Si -1.79 -2.32 -1.27; Si -3.11 -0.33 0.67; Si 2.88 -1.61 -0.22; Si 0.38 -3.33 0.37; O 1.51 1.61 -2.55; Si 1.16 3.05 0.86; O -0.60 -2.94 1.61"}, "hops": [{"top_eV": 1.87, "neighbours_at_the_top_Å": "O 2.71, O 2.74, O 2.75, O 2.76, O 2.82, O 2.93, O 3.00, O 3.33", "next_site_eV": 0.41, "neighbours_there_Å": "O 2.73, O 2.82, O 2.88, O 2.94, O 2.97, O 3.10, O 3.14, O 3.30, O 3.37, O 3.44", "guest_moves_Å": 6.3, "film's_largest_move_Å": 0.4}, {"neighbours_at_the_top_Å": "O 2.51, O 2.59, O 2.61, O 2.78, O 2.81, O 2.94, O 3.18, O 3.41", "next_site_eV": 0.35, "neighbours_there_Å": "O 2.78, O 2.80, O 2.87, O 2.89, O 2.93, O 2.97, O 3.48, O 3.51, O 3.54", "guest_moves_Å": 7.4, "film's_largest_move_Å": 0.4, "lesser_sites_passed": 1}, {"top_eV": 1.99, "next_site_eV": 1.47, "neighbours_there_Å": "O 2.65, O 2.72, O 2.84, O 2.85, O 2.88, O 2.94, O 3.04, O 3.05, O 3.09, O 3.16, O 3.21", "guest_moves_Å": 4.0, "film's_largest_move_Å": 0.5}], "film's_bonds_changed_at_the_end": "none", "lasting_change_in_the_film_eV": 0.0}}, "cell 2": {"search": "4 paths that a learned potential proposed, 196 pulls and 4 bands met 10 sites and 5 converged saddles, in 4,474 force calls, until nothing was left to try.", "barrier_eV": {"r²SCAN+rVV10": 3.15, "PBEsol": 2.78, "HSE06": 3.13, "DD-PBE0": 3.13}, "r²SCAN": {"lowest_site": {"film's_bonds_changed": "none", "neighbours_Å": "O 3.08, O 3.10, O 3.11, O 3.19, O 3.24, O 3.34, O 3.34, O 3.47, O 3.52, O 3.59, O 3.68", "guest's_Bader_charge_e": 0.92, "cell's_moment_μB": 0, "film's_strain_energy_eV": 0.22}, "highest_top": {"distance_from_the_lowest_site_Å": 7.4, "film's_bonds_changed_since_then": "none", "guest's_Bader_charge_e": 0.88, "cell's_moment_μB": 0, "film's_strain_energy_eV": 1.57, "atoms_within_3.6_Å_of_the_guest_xyz": "O -0.25 -2.26 -1.31; O -0.62 2.57 0.37; O 1.26 1.46 2.13; Si 0.92 -2.80 -0.33; O 0.32 -2.72 1.18; O 2.30 -1.91 -0.37; Si -0.06 2.38 1.92; O -0.16 2.22 -2.13; Si -1.36 2.62 -1.10; O -2.51 1.45 -1.28; O 3.14 0.28 0.82; O -2.08 -0.81 -2.40; O -1.30 1.62 2.60; Si -1.78 -2.28 -1.85"}, "hops": [{"top_eV": 3.14, "neighbours_at_the_top_Å": "O 2.57, O 2.76, O 2.83, O 2.90, O 2.98, O 3.01, O 3.25, O 3.33", "next_site_eV": 1.06, "neighbours_there_Å": "O 2.73, O 2.86, O 2.97, O 2.98, O 2.98, O 3.07, O 3.10, O 3.18, O 3.23, O 3.46", "guest_moves_Å": 5.9, "film's_largest_move_Å": 0.3, "lesser_sites_passed": 1}, {"next_site_eV": 0.76, "neighbours_there_Å": "O 2.87, O 2.92, O 2.92, O 2.97, O 3.00, O 3.04, O 3.08, O 3.29, O 3.33", "guest_moves_Å": 4.8, "film's_largest_move_Å": 0.4}, {"top_eV": 2.09, "neighbours_at_the_top_Å": "O 2.57, O 2.78, O 2.88, O 3.02, O 3.22, O 3.34, O 3.34, O 3.35", "next_site_eV": 1.69, "neighbours_there_Å": "O 2.69, O 2.84, O 2.86, O 2.91, O 3.00, O 3.05, O 3.09, O 3.13, O 3.19", "guest_moves_Å": 3.1, "film's_largest_move_Å": 0.4}], "film's_bonds_changed_at_the_end": "none", "lasting_change_in_the_film_eV": 0.0}}}, "run_times": ["further relaxations at one charge, in r²SCAN at the searches' cutoff, in our DFT code, 2 runs (121 atoms): 47 to 48 s each on one H100.", "a stretch of the search for hops, in r²SCAN at the searches' cutoff, in our DFT code, 4 runs (121 atoms): 153 to 497 s each on one H100.", "searches for saddles and their ends with a learned potential, and not DFT, 4 runs (121 atoms): 203 to 422 s each on one shared H100.", "saddles from proposed paths, in r²SCAN at the searches' cutoff, in our DFT code, 2 runs (121 atoms): 28 to 61 s each on one H100.", "single points in r²SCAN, with the search for lower states, in our DFT code, 4 runs (120 to 121 atoms): 123 to 329 s each on 8 vCPUs (AMD EPYC 9755).", "single points in r²SCAN, then r²SCAN+rVV10, then PBEsol, with the search for lower states, in our DFT code, 5 runs (121 atoms): 75 to 96 s each on 8 vCPUs (AMD EPYC 9755).", "single points in HSE06, then DD-PBE0, with the search for lower states, in our DFT code, 5 runs (121 atoms): 14 to 33 s each on one H100.", "relaxations of the film with the guest taken out, in r²SCAN at the searches' cutoff, in our DFT code, 2 runs (120 atoms): 156 to 172 s each on 4 vCPUs (AMD EPYC 9755)."]}